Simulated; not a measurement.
{"formula": "CdZnSn2Sb4", "space_group": "I-4", "property": "refractive index and optical absorption", "method": {"name": "r²SCAN+rVV10 by independent particles, moved to HSE06's gap, without excitons, local fields, phonons or spin–orbit coupling", "program": "dft"}, "caution": "Some of these results are doubtful; see the notes after them.", "values": {"refractive_index_at_589_nm": null, "onset_of_direct_absorption_at_1_per_μm_eV": null}, "structure": {"cell": {"a": 6.396, "c": 12.789}, "sites": [["Cd", "2a", 0, 0, 0], ["Zn", "2c", 0, 0.5, 0.25], ["Sn", "2b", 0, 0, 0.5], ["Sn", "2d", 0, 0.5, 0.75], ["Sb", "8g", 0.2356, 0.2611, 0.1294]], "relaxed_in": "r²SCAN+rVV10", "starting_structure": "a calculated one from the Open Quantum Materials Database"}, "ground_state": {"method": "r²SCAN+rVV10", "program": "dft", "energy_above_hull_meV_per_atom": 4, "magnetic_order": "none"}, "notes_on_the_results": {"notes": ["The unshifted direct gap is under 0.15 eV. The dipoles grow as one over that gap, and a shift doesn't shrink them, so the absorption near the edge can be far too high. So none of the figures in these notes is given as a value.", "Optical spectrum by independent particles, in the DFT code with r²SCAN+rVV10, without excitons, local fields, phonons or spin–orbit coupling. Every transition is moved up by 0.30 eV, which makes the least direct gap 0.36 eV, as in HSE06. That is also its band gap.", "The transition across r²SCAN+rVV10's least direct gap, at Γ, is allowed: its Kane energy 2|p|²/m is 14 eV, as a mean over polarisations. That is summed over the 3 transitions within about 0.03 eV of the lowest.", "Averaged over polarisations, absorption reaches 1 per μm (10⁴ cm⁻¹) at 0.44 eV, which is 0.08 eV above the band gap of 0.36 eV, and 10 per μm at 1.45 eV. At 589 nm (2.10 eV) it is 41 per μm.", "The polarisations' onsets lie close together: their spread, from where one reaches 1 per μm to where all do, is 0.02 eV.", "Up to 7 eV, the mean ε₂ has peaks of 16 at 1.9 eV and 19 at 4.1 eV.", "With the ions held, the mean permittivity is 16.44 in the static limit, for a long-wave index of 4.05 and a birefringence of 0.004. At 589 nm the mean refractive index is 3.66 (3.72 across c and 3.53 along c), with a birefringence of 0.189. That photon's energy lies above the direct gap, so the index there is the real part of a complex one, and can change fast with the wavelength. The mean index doesn't rise from 656 nm to 486, where it is 4.18 and 3.64, so it has no Abbe number.", "Sunlight (AM1.5G) offers 67.6 mA/cm² above the band gap of 0.36 eV, of which a film 500 nm thick on a mirror, with no reflection at its front, absorbs 64.6. With only the radiative loss of a perfect absorber with that gap, the film's efficiency would be 7.2%.", "The shift exceeds the gap that it corrects, so the strength of the absorption near the edge is uncertain.", "The remaining notes are on the crystal's structure and ground state.", "In r²SCAN+rVV10, a gap as narrow as this crystal's is often half the real one, or less."], "on_the_method": {"known_error": "Our tests don't cover a spectrum that fails its checks."}}, "run_times": {"this_property": ["HSE06 single point with band energies, 3 runs (8 atoms, 75 k-points): from 81 s to 2.1 min (both of those: bands at 3 k-points) on 16 vCPUs, summing to 5.0 min.", "r²SCAN+rVV10 single point with independent-particle optics, 2 runs (8 atoms, 245 k-points): 46 s (1 k-point for the optics, 12 empty bands) and 15 min (46 empty bands) on 4 vCPUs.", "Together these used 2.3 vCPU-hours."]}}